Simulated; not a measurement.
{"formula": "Li2B4O7", "space_group": "I4_1cd", "property": "the elastic constants, and the bulk, shear and Young's moduli", "method": {"name": "small strains, starting from the crystal as relaxed in r²SCAN", "program": "our DFT code", "run_in": "r²SCAN", "as_run": ["Our DFT code strained the relaxed crystal, in r²SCAN."], "by_quantity": ["bulk modulus: r²SCAN, Hill's mean"], "in_general": "The cell is strained slightly along each independent direction, its atoms are relaxed, and the elastic constants are read from the stresses, in the ground state's own method and magnetic order. The moduli are Hill's means for a dense polycrystal at 0 K. They say how a perfect crystal gives at first, and nothing of when it yields or breaks. Our DFT code, VASP or ABINIT gives the forces and stresses, and our own scripts fit the constants to them. Outside our DFT code they also relax the atoms, and they correct VASP's stress for its cutoff."}, "notes": ["Our DFT code strained the relaxed crystal, in r²SCAN."], "structure": {"cell": {"a": 9.443, "c": 10.471}, "sites": [["Li", "16b", 0.157, 0.1727, 0], ["B", "16b", 0.0521, 0.1127, 0.7408], ["B", "16b", 0.0853, 0.3317, 0.6092], ["O", "8a", 0, 0, 0.1613], ["O", "16b", 0.058, 0.3438, 0.0889], ["O", "16b", 0.0689, 0.1778, 0.3134], ["O", "16b", 0.1362, 0.2192, 0.6752]], "relaxed_in": "r²SCAN", "starting_structure": "a measured one from the Crystallography Open Database"}, "values": {"bulk_modulus_in_GPa": 41, "shear_modulus_in_GPa": 46, "Young's_modulus_in_GPa": 100}, "notes_on_the_results": {"notes": ["Elastic constants in GPa (atoms relaxed under strains of about 1%, x along a and y in the plane of a and b): C₁₁ = 133, C₁₂ = −1.7, C₁₃ = 24.8, C₃₃ = 44.2, C₄₄ = 57.2, C₆₆ = 57.8.", "A polycrystal, by Hill's mean: bulk modulus 41.5 GPa, shear modulus 45.7 GPa, Young's modulus 100 GPa, Poisson's ratio 0.10."]}, "run_times": {"this_calculation": ["Our DFT code, r²SCAN relaxation in a fixed cell for the elastic constants, 5 runs (52 atoms, 45 k-points): from 61 s (3 steps) to 2.5 min (7 steps) on 16 vCPUs, summing to 8.6 min."]}}